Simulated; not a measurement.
{"formula": "PdAu2Bi2Sb2", "space_group": "C2/m", "property": "plasma frequency and Fermi velocity", "method": {"name": "r²SCAN+rVV10", "program": "The DFT code and BoltzTraP2 26.3.1", "known_error": "In our tests on 28 metals, its plasma frequencies missed the measured ones by 13% in the median and were mostly too high, most of all in the magnets Fe and FeSn, at 1.7 and 2.6 times the measured."}, "notes": ["BoltzTraP2 interpolated the bands from 7465 irreducible k-points. The sums over the Fermi surface are at 300 K, without spin–orbit coupling. The plasma frequency is Drude's, unscreened. All electrons are taken to have one mean free path λ, which isn't calculated. Correlations that make electrons heavier are left out."], "caution": "The crystal's structure or ground state is in some doubt; see the notes after the results.", "structure": {"cell": {"a": 12.953, "b": 4.169, "c": 7.323, "beta": 119.96}, "sites": [["Pd", "2a", 0, 0, 0], ["Au", "4i", 0.1648, 0, 0.8308], ["Bi", "4i", 0.4847, 0, 0.7259], ["Sb", "4i", 0.2401, 0, 0.2807]], "relaxed_in": "r²SCAN+rVV10", "starting_structure": "a calculated one from the Alexandria database"}, "values": {"plasma_frequency_eV": 5.29, "rms_fermi_velocity_1e5_m_per_s": 8.1, "resistivity_times_mean_free_path_1e-16_ohm_m2": 15.2, "lowest_plasma_frequency_eV": 4.81, "highest_plasma_frequency_eV": 5.65, "resistivity_times_mean_free_path_along_best_axis_1e-16_ohm_m2": 13.8, "resistivity_times_mean_free_path_along_worst_axis_1e-16_ohm_m2": 17.6}, "ground_state": {"method": "r²SCAN+rVV10", "program": "dft", "energy_above_hull_meV_per_atom": 91, "magnetic_order": "none"}, "notes_on_the_results": {"notes": ["The plasma frequency is 5.65 eV along b, 5.38 at 5° from the normal to the bc plane and 4.81 at 5° from c, with a root mean square of 5.29. On their own k-mesh, these sums have 0.40 states per eV and atom at the Fermi level.", "The resistivity times λ is 13.8 × 10⁻¹⁶ Ω m² along b, 14.7 normal to the bc plane and 17.6 along c, with a harmonic mean of 15.2.", "The remaining notes are on the crystal's structure and ground state.", "Started from a learned potential's guess instead, DFT relaxes the crystal into another form, with space group C2/m and 24.58 Å³ per atom, which is 14 meV per atom lower, and which the energy above the hull doesn't count."]}, "run_times": {"this_property": ["r²SCAN+rVV10 single point with band energies, 14 runs (7 atoms, 288 k-points): from 8 s (bands at 125 k-points) to 40 s (bands at 1,493 k-points) on 16 vCPUs, summing to 5.1 min.", "BoltzTraP2, band interpolation and Boltzmann transport, 4 runs (7 atoms, 6 bands): from 10 s (125 irreducible k-points) to 45 s (2,658 irreducible k-points) on 4 vCPUs (Intel Xeon), summing to 79 s.", "BoltzTraP2, band interpolation and Boltzmann transport (7 atoms, 6 bands, 7,465 irreducible k-points): 2.5 min on 32 vCPUs (AMD EPYC).", "Together these used 2.8 vCPU-hours."]}}